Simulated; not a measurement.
{"material": "amorphous Si₆₃Y₂₅Al₁₂ oxynitride with 23% N", "nominal_atomic_percent": {"Al": 4.57, "N": 14.25, "O": 47.7, "Si": 23.97, "Y": 9.51}, "how_its_cells_were_made": "The learned potential PET-MAD-S 1.6 cooled 6 melts of about 99 atoms (starting temperature 3800 to 4300 K) at 83 to 95 K/ps, with its pressure corrected to DFT's, to 45% of their starting temperature, and then to 300 K in a few ps. VASP, in r²SCAN+rVV10 without spin, then relaxed each glass's atoms and volume at 0 K. Springs kept the hot anions from pairing. So fast a quench leaves more disorder than a real glass has, and the composition may really crystallise or unmix.", "cell": "Number 1 of 6. One cell's values scatter about the glass's.", "atoms_in_the_cell": {"Al": 5, "N": 14, "O": 48, "Si": 24, "Y": 9}, "structure": {"method": "A learned potential's quench, last relaxed in r²SCAN+rVV10 by our DFT code.", "cubic_cell_side_angstrom": 10.808, "positions_angstrom": {"Al": [[9.33, 2.77, 0.31], [1.12, 5.07, 2.48], [9.74, 5.78, 9.36], [1.82, 6.61, 9.67], [5.56, 5.93, 0.17]], "N": [[7.13, 4.97, 0.12], [0.42, 6.22, 8.43], [4.24, 4.75, 0.54], [4.07, 2.88, 2.64], [8.84, 2.29, 3.96], [8.05, 5.96, 8.46], [6.8, 10.0, 0.93], [9.13, 3.78, 9.38], [3.02, 2.83, 5.15], [7.92, 1.69, 0.87], [9.58, 6.36, 0.25], [0.05, 1.83, 0.43], [2.48, 4.9, 9.24], [8.84, 3.91, 6.47]], "O": [[2.72, 7.85, 8.68], [2.9, 8.97, 3.34], [0.95, 4.5, 0.83], [4.67, 10.41, 5.38], [2.34, 10.23, 9.92], [1.88, 9.71, 5.91], [9.96, 8.78, 1.42], [5.55, 7.51, 1.04], [10.1, 5.04, 4.25], [3.99, 10.71, 1.51], [8.99, 6.57, 6.06], [8.38, 0.03, 3.16], [3.86, 9.91, 7.68], [0.44, 3.43, 7.82], [10.06, 10.68, 5.14], [1.16, 7.62, 0.12], [0.0, 9.93, 8.47], [7.9, 6.29, 2.3], [4.06, 5.49, 5.14], [7.53, 4.65, 4.24], [1.36, 3.06, 2.75], [1.26, 10.34, 2.06], [2.63, 2.63, 0.28], [6.52, 0.66, 9.5], [5.44, 5.32, 2.75], [9.16, 4.01, 1.58], [2.77, 0.8, 3.64], [8.33, 9.85, 7.59], [0.44, 6.69, 2.47], [2.85, 5.42, 2.78], [4.29, 4.09, 7.2], [6.37, 7.35, 3.95], [5.52, 6.34, 9.23], [6.21, 8.09, 7.51], [5.36, 1.73, 7.05], [6.56, 3.6, 8.48], [0.58, 7.33, 5.3], [7.33, 0.62, 5.53], [9.03, 10.76, 9.99], [6.32, 1.65, 2.91], [4.77, 9.13, 9.92], [4.36, 2.77, 9.44], [2.02, 5.07, 6.55], [9.4, 7.92, 3.94], [3.79, 8.0, 5.82], [6.48, 5.59, 6.43], [7.23, 8.16, 9.97], [9.47, 1.47, 7.83]], "Si": [[1.16, 2.89, 0.99], [7.9, 1.56, 2.59], [6.8, 5.87, 3.46], [8.91, 3.85, 4.68], [10.68, 7.35, 1.08], [5.15, 2.97, 8.02], [8.01, 5.47, 6.75], [2.71, 2.44, 3.57], [8.73, 0.65, 4.74], [10.0, 6.67, 4.78], [3.37, 9.34, 9.15], [6.83, 7.25, 8.71], [7.53, 4.48, 9.38], [9.65, 3.08, 7.82], [2.82, 10.38, 2.53], [4.11, 4.48, 2.21], [8.49, 5.37, 1.07], [9.4, 10.71, 8.35], [3.35, 3.84, 10.22], [3.48, 9.58, 6.08], [3.29, 4.27, 5.86], [6.0, 8.79, 0.1], [1.31, 4.79, 7.98], [7.57, 0.31, 10.69]], "Y": [[6.3, 10.46, 7.37], [0.41, 10.42, 0.05], [4.08, 7.2, 3.76], [4.63, 6.48, 7.11], [7.91, 8.68, 2.54], [0.5, 9.3, 3.97], [5.18, 1.59, 4.8], [0.78, 8.32, 7.26], [5.11, 1.56, 0.97]]}}, "density": {"method": "The volume that VASP's r²SCAN+rVV10 gave after the learned potential's quench.", "known_error": "It was 4% from the measured density (root mean square) in 45 oxide glasses and dense films.", "g_per_cm3": 3.38}, "thermal_conductivity": {"method": "Calculated by the harmonic theory of Allen and Feldman, in r²SCAN+rVV10 without spin, by our plane-wave PAW DFT code. That relaxed the cell's atoms again at its volume, to 0.003 eV/Å, and found its force constants by perturbation theory, at 500 eV and Γ. They were interpolated to 4×4×4 wavevectors, with the long-ranged forces of the Born charges. A mode's diffusivity sums its couplings to the others by the heat flux, and we gave that sum's delta function a Gaussian's standard deviation of 1.4 meV, which is four spacings of the lower half of the modes. The modes have Bose–Einstein statistics, and the structure is frozen at every temperature. Anharmonicity, the long free paths of sound waves, any electrons' heat and a film's interfaces are left out.", "known_error": "It usually reads low, and it failed its check on films. For about 55 bulk oxide glasses at room temperature, it gave a median 0.8 of the measured value, and 0.65 to 1.1 for eight in ten. About a quarter of those were measured as diffusivities, which we multiplied by our own heat capacities. For 19 oxide and nitride films the median was 0.8 too, but that range was 0.5 to 1.6, and it predicted the changes between one laboratory's films no better than assuming none. In–Zn and In–Ga–Zn oxides read 0.45 to 0.75, and no oxide of Hf or Zr could be checked. Other temperatures are nearly unchecked, and the cold values can be much lower still, as Si₃N₄'s was at 100 K.", "cautions": ["Some of these results are doubtful; see the notes after them."], "at_300_k_w_per_m_k": 0.866, "along_x_y_and_z_at_300_k_w_per_m_k": [0.902, 0.727, 0.967], "by_temperature_w_per_m_k": {"100 K": 0.417, "150 K": 0.589, "200 K": 0.711, "250 K": 0.8, "300 K": 0.866, "400 K": 0.955, "500 K": 1.01, "600 K": 1.04}, "notes_on_the_results": {"cautions": ["In this cell, some interpolated modes away from Γ are imaginary, and are left out.", "In this cell, halving or doubling the Gaussian changes the value at 100 K by 11%."]}}, "dielectric_response": {"method": "Perturbation theory in r²SCAN+rVV10 by our DFT code, on a shifted 2×2×2 mesh, with the ions' part from the harmonic modes at Γ. One soft mode can dominate that part in a cell.", "known_error": "These weren't themselves checked against measurements. In 356 oxide cells both constants were a median 2% above those of a method in VASP, whose static constant erred by about 25% against measured oxides. That one was 1.6 to 1.8 times too high for five of nine films with much La or Zr, and only 0.4 to 0.6 of the four highest measured constants, those of Nb₂O₅, SrTa₂O₆, LaLuO₃ and a bismuth borate.", "electronic_dielectric_constant": 3.11, "static_dielectric_constant": 9.33, "mean_born_charges_e": {"Al": 2.66, "N": -2.21, "O": -1.93, "Si": 3.21, "Y": 3.72}}, "run_times": ["r²SCAN+rVV10 relaxation, perturbation theory with a field and Allen–Feldman sums in our DFT code (100 atoms): 427 s on 16 vCPUs (AMD EPYC)."]}